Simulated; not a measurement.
{"formula": "MgGeAs2", "space_group": "I-42d", "property": "Seebeck coefficient against doping and temperature", "of": {"carriers": "holes"}, "method": {"name": "Boltzmann equation at a constant relaxation time, on HSE06's bands with spin–orbit coupling, as our own script fitted them to its levels and r²SCAN's", "program": "The DFT code and BoltzTraP2 26.3.1", "known_error": "In our only tests with gaps over 1 eV in r²SCAN, on three oxides and TiCoSb, whose gaps reach 2.2 eV, it fell short of all 14 measured coefficients, typically by a third."}, "notes": ["BoltzTraP2 interpolated the bands from 158 k-points that symmetry leaves distinct, and misses further points near the edges by about 2 meV.", "Each mass is that of one parabolic band with as many holes and the same conductivity or Seebeck coefficient.", "The values without an axis are for grains of all orientations side by side.", "While one sign of carrier conducts, the coefficient depends on how the relaxation time changes with energy, and not on its length. The second set of values has scattering in proportion to the density of states, which in doped crystals missed measurements by more, nearly always falling short, and sometimes had the wrong sign.", "Doping only moves the Fermi level in the static crystal's bands, which is crude at 10²¹ per cm³. Phonon drag and polarons are left out, and whether the crystal can be so doped or so heated isn't calculated.", "The remaining notes are on the crystal's structure and ground state.", "The gap in r²SCAN is typically 20 to 30% too narrow, by our tests."], "values": {"net_doping_per_cm3": [1e+18, 1e+19, 1e+20, 1e+21], "seebeck_coefficient_microvolt_per_K": {"300 K": [364, 196, 105, 42], "600 K": [534, 344, 191, 82], "900 K": [632, 436, 257, 117]}, "seebeck_coefficient_with_scattering_by_density_of_states_microvolt_per_K": {"300 K": [265, 94, 24, 8], "600 K": [395, 206, 70, 17], "900 K": [485, 290, 124, 30]}, "seebeck_coefficient_by_axis_microvolt_per_K": {"a": {"300 K": [393, 222, 112, 41], "600 K": [554, 362, 197, 80], "900 K": [641, 444, 260, 114]}, "c": {"300 K": [339, 168, 91, 43], "600 K": [505, 317, 180, 85], "900 K": [617, 423, 251, 121]}}, "conductivity_over_relaxation_time_1e18_per_ohm_m_s": {"300 K": [0.079, 0.7, 5.2, 40], "600 K": [0.057, 0.55, 4.9, 37], "900 K": [0.047, 0.46, 4.3, 34]}, "conductivity_over_relaxation_time_by_axis_1e18_per_ohm_m_s": {"a": {"300 K": [0.056, 0.54, 5.0, 39], "600 K": [0.05, 0.5, 4.7, 37], "900 K": [0.044, 0.44, 4.2, 33]}, "c": {"300 K": [0.12, 1.0, 5.5, 42], "600 K": [0.071, 0.67, 5.2, 39], "900 K": [0.052, 0.51, 4.6, 36]}}, "undoped_seebeck_coefficient_microvolt_per_K": {"900 K": -405}, "undoped_seebeck_coefficient_with_scattering_by_density_of_states_microvolt_per_K": {"900 K": -793}, "undoped_seebeck_coefficient_by_axis_microvolt_per_K": {"a": {"900 K": -429}, "c": {"900 K": -360}}, "undoped_conductivity_over_relaxation_time_1e18_per_ohm_m_s": {"900 K": 0.00031}, "undoped_conductivity_over_relaxation_time_by_axis_1e18_per_ohm_m_s": {"a": {"900 K": 0.00031}, "c": {"900 K": 0.00033}}, "undoped_carriers_of_each_sign_per_cm3": {"900 K": 2000000000000000.0}, "fermi_level_below_the_valence_band_top_eV": {"300 K": [-0.04, 0.03, 0.14, 0.36], "600 K": [-0.16, -0.04, 0.1, 0.34], "900 K": [-0.33, -0.15, 0.05, 0.31]}, "conductivity_mass_in_electron_masses": {"300 K": [0.36, 0.4, 0.54, 0.71], "600 K": [0.5, 0.51, 0.58, 0.75], "900 K": [0.6, 0.61, 0.65, 0.83]}, "seebeck_mass_in_electron_masses": {"300 K": [0.37, 0.43, 0.82, 1.4], "600 K": [0.69, 0.72, 0.96, 1.4], "900 K": [0.98, 0.99, 1.1, 1.5]}, "highest_power_factor_over_relaxation_time_1e10_W_per_m_K2_s": {"300 K": 7.8, "600 K": 26, "900 K": 47}, "doping_at_that_power_factor_per_cm3": {"300 K": 4e+20, "600 K": 6e+20, "900 K": 8e+20}, "seebeck_coefficient_at_that_power_factor_microvolt_per_K": {"300 K": 66, "600 K": 101, "900 K": 127}, "with_a_coefficient_of_at_least_100_microvolt_per_K": {"highest_power_factor_over_relaxation_time_1e10_W_per_m_K2_s": {"300 K": 6.0}, "doping_at_that_power_factor_per_cm3": {"300 K": 1e+20}, "seebeck_coefficient_at_that_power_factor_microvolt_per_K": {"300 K": 100}}, "gap_of_these_bands_eV": 1.5}, "structure": {"cell": {"a": 5.963, "c": 11.097}, "sites": [["Mg", "4a", 0, 0, 0], ["Ge", "4b", 0, 0, 0.5], ["As", "8d", 0.2753, 0.25, 0.125]], "relaxed_in": "r²SCAN", "starting_structure": "a calculated one from the Materials Project"}, "ground_state": {"method": "r²SCAN", "program": "dft", "energy_above_hull_meV_per_atom": 8, "magnetic_order": "none"}, "notes_on_the_results": {"notes": ["The bands are r²SCAN's, corrected by a fit to HSE06's own levels at 45 k-points. Near the edges the fit misses a point that is left out of it by about 2 meV, on average.", "The bands have a gap of 1.50 eV, against a gap of 1.17 eV in r²SCAN with spin–orbit coupling.", "Within 0.3 eV of their top, the valence bands have maxima at Γ (one valley) and at Γ (one valley, 0.18 eV lower).", "The undoped values hang on the gap, and the coefficient above all on the assumption that electrons and holes have the same relaxation time. At 900 K they hold only for a perfect crystal, since a real one's defects can outnumber so few carriers. At 300 and 600 K the gap is too wide for the sums to give them.", "The highest power factor is sought among the dopings of 10¹⁷ to 10²¹ per cm³ that give the coefficient the carriers' own sign, and leave the Fermi level within 0.5 eV of the gap. At 300 K its coefficient is under 100 μV/K in size, so the carriers' own conduction of heat would leave a poor thermoelectric."]}, "run_times": {"this_property": ["r²SCAN+SOC single point with band energies, 4 runs (8 atoms, 75 k-points): from 31 s (bands at 64 k-points) to 53 s (bands at 98 k-points) on 16 vCPUs (AMD EPYC), summing to 2.5 min.", "r²SCAN+SOC single point with band energies (8 atoms, 75 k-points, bands at 5 k-points): 49 s on 4 vCPUs (AMD EPYC).", "Gaussian-process model of a hybrid's correction to the bands, 3 runs: 1 s each on 4 vCPUs (AMD EPYC), summing to 3 s.", "HSE06+SOC single point with band energies, 2 runs (8 atoms, 16 k-points, light settings): 5.2 min (bands at 22 k-points) and 9.6 min (bands at 18 k-points) on 16 vCPUs (AMD EPYC).", "BoltzTraP2, band interpolation and Boltzmann transport (8 atoms, 16 bands, 158 irreducible k-points): 11 s on 4 vCPUs (AMD EPYC).", "BoltzTraP2, band interpolation and search for valleys (8 atoms, 16 bands, 158 irreducible k-points): 8 s on 4 vCPUs (AMD EPYC).", "Together these used 4.7 vCPU-hours."]}}